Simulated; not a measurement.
{"formula": "Pd8Bi2Sb", "space_group": "C2/m", "property": "relaxed structure and formation energy", "method": {"name": "r²SCAN", "program": "dft", "known_error": "On compounds other than oxides and halides in our tests, it missed measured formation enthalpies by 0.06 eV per atom and volumes by 1.6% on average. Its competing phases and elements may have used any of our builds. Put on one zero, their energies agreed within 0.13 meV per atom in nine of ten, but about one magnetic run in fifty ended in another state."}, "notes": ["A learned potential took the relaxation's first steps, and DFT finished it. No distortion of lower symmetry was looked for, except any that an order of spins or orbitals brings, so the crystal may be unstable against one.", "The values with spin–orbit coupling rest on a further run, with no atom moved. All the others leave it out. In our tests on four compounds of Pb, formation energies lay 0.12 eV per atom below measured enthalpies on average without the coupling, and 0.03 below with it.", "The hull is built from a list of measured and predicted phases of these elements, in the same method. Most of those were relaxed by a learned potential and then loosely by DFT, which in a few left the potential's cell as it was.", "In our tests the cohesive energies of 22 transition metals missed by 0.4 eV per atom on average, and a compound carries its elements' errors in proportion.", "Without spin–orbit coupling, which lowers free atoms of Tl, Pb, Bi and Po, the cohesive energy is too high.", "The states at the Fermi level are averaged over about 0.1 eV.", "A label such as Pd1 counts that element's sites, in the structure's order.", "The formation energy is relative to fcc Pd (ferromagnetic in r²SCAN, unlike the real metal; the moments lower that metal by about 10 meV per Pd atom), rhombohedral Bi and rhombohedral Sb.", "Our list of phases has no other structure of this formula, so none was compared."], "values": {"formation_energy_eV_per_atom": -0.29, "energy_above_hull_meV_per_atom": 28, "cohesive_energy_eV_per_atom": 3.92, "band_gap_eV": 0.0, "states_at_fermi_level_per_eV_per_atom": 0.42, "unenhanced_sommerfeld_coefficient_mJ_per_K2_per_mol_of_atoms": 1.0, "density_g_per_cm3": 12.0, "volume_Å3_per_atom": 17.5, "magnetic_order": "none", "formation_energy_with_spin_orbit_eV_per_atom": -0.251, "band_gap_with_spin_orbit_eV": 0.0, "states_at_fermi_level_with_spin_orbit_per_eV_per_atom": 0.43, "dimensions_of_bonding": 3, "is_polar": false, "nearest_neighbours_Å": {"Pd–Sb": 2.68, "Pd–Bi": 2.75}, "neighbours": {"Pd1": "1 Sb at 2.68 Å, 8 Pd at 2.79 to 3.14 Å and 3 Bi (2 at 2.86 and 1 at 3.50 Å)", "Pd2": "1 Sb at 2.70 Å, 3 Bi at 2.79 Å and 8 Pd at 2.81 to 3.21 Å [cuboctahedron]", "Pd3": "3 Bi (1 at 2.75 and 2 at 3.01 Å), 7 Pd at 2.81 to 2.99 Å and 2 Sb at 3.16 Å", "Pd4": "2 Sb at 2.75 Å, 1 Bi at 2.75 Å and 9 Pd at 2.79 to 3.14 Å", "Bi": "10 Pd (9 at 2.75 to 3.01 and 1 at 3.50 Å)", "Sb": "12 Pd (8 at 2.68 to 2.75 and 4 at 3.16 Å) [cuboctahedron]"}, "shortest_distances_of_other_pairs_Å": {"Bi–Bi": 3.58}, "lowest_mixture_of_other_formulas": [{"formula": "Pd5Bi2", "space_group": "C2/m", "share_of_atoms": 0.545, "formation_energy_eV_per_atom": -0.256, "structure_is_from": "the Materials Project"}, {"formula": "Pd20Sb7", "space_group": "R-3", "share_of_atoms": 0.351, "formation_energy_eV_per_atom": -0.439, "structure_is_from": "the Materials Project"}, {"formula": "Pd3Bi", "space_group": "Pmma", "share_of_atoms": 0.104, "formation_energy_eV_per_atom": -0.239, "structure_is_from": "the Materials Project"}], "energy_above_that_mixture_meV_per_atom": 28}, "structure": {"cell": {"a": 15.063, "b": 4.271, "c": 6.231, "beta": 106.16}, "sites": [["Pd", "4i", 0.0837, 0, 0.4409], ["Pd", "4i", 0.1676, 0, 0.9214], ["Pd", "4i", 0.3453, 0, 0.7952], ["Pd", "4i", 0.4697, 0, 0.2474], ["Bi", "4i", 0.3004, 0, 0.3356], ["Sb", "2a", 0, 0, 0]], "relaxed_in": "r²SCAN", "before_relaxation": {"source": "a calculated one from the Alexandria database", "space_group": "C2/m", "cell": {"a": 15.12, "b": 4.333, "c": 6.245, "beta": 105.42}, "sites": [["Pd", "4i", 0.0844, 0, 0.4393], ["Pd", "4i", 0.168, 0, 0.919], ["Pd", "4i", 0.3468, 0, 0.8008], ["Pd", "4i", 0.4693, 0, 0.2508], ["Bi", "4i", 0.2983, 0, 0.3377], ["Sb", "2a", 0, 0, 0]]}}, "notes_on_the_results": {"notes": ["The relaxed crystal is itself among the listed phases, one from Alexandria.", "No lower state came from starting with parallel spins."]}, "run_times": {"relaxation_and_ground_state": ["The learned potential PET-MAD, first guess at the structure, which DFT may not use (11 atoms): 12 s on 4 vCPUs (AMD EPYC).", "r²SCAN single point, 2 runs (11 atoms): 15 s (200 k-points, light settings) and 17 s (48 k-points, spin-polarised) on 4 vCPUs (AMD EPYC).", "r²SCAN single point, 3 runs (11 atoms): from 10 s (200 k-points, spin-polarised, light settings) to 21 s (450 k-points) on 16 vCPUs (AMD EPYC), summing to 42 s.", "r²SCAN relaxation (11 atoms, 200 k-points, 7 steps): 17 s on 16 vCPUs (AMD EPYC).", "r²SCAN single point with band energies (11 atoms, 243 k-points, bands at 348 k-points): 20 s on 16 vCPUs (AMD EPYC).", "r²SCAN single point with density of states (11 atoms, 135 k-points, 1,080-point k-mesh for the density of states): 14 s on 16 vCPUs (AMD EPYC).", "r²SCAN+SOC single point with density of states (11 atoms, 135 k-points, 1,080-point k-mesh for the density of states): 60 s on 16 vCPUs (AMD EPYC).", "Together these used 44 vCPU-minutes."]}}